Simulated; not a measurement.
{"series": "Core levels after adsorption of AcOH on fluorinated crystalline oxides", "what_changes": "the oxide", "about": "These values are gathered from the members' own records, and the series may have further members that aren't given here. A pair of members is compared in the methods that have both. The methods disagree on it if two put it in opposite orders, each by more than any stated margin, and it's otherwise too close to tell if one is within that margin. Signs are counted likewise. A percentage is null where the mean size is within the margin. Agreement between methods doesn't show that they're right.", "quantities": [{"quantity": "O 1s binding energy from the clean face's vacuum level, in eV", "methods_and_checks": ["Plane-wave PAW DFT in VASP 6.6.1, as the difference of total energies with and without a core hole, corrected on a surface for the hole's periodic images. Each functional takes the same structure, which r²SCAN+rVV10 in our DFT code relaxed, mostly from a learned potential's proposal. Each element's binding energies are tied to one measured line, so the functionals' agreement on their size shows little, and it's their changes between members that test them. The runs have a frozen core, and on our test molecules r²SCAN's 2p shifts of Al, Si, P and S were on average 6 to 7% larger than all-electron PySCF's, by up to 0.6 eV, and some metals' were off by as large a share or more. A small shift whose initial- and final-state parts nearly cancel can be off by a larger one. A member with unlike atoms of an element gives the sort that its note names. Unless the quantity names an element, that atom can be of another element from one member to the next, as the one that binds comes first. Outside metals each face has its own zero, its vacuum level, so a change of binding energy between faces includes that of their potentials, and spectra wouldn't show it as it stands. Members can differ in their site and coverage, and their own records have the known errors."], "members": [{"member": "fluorinated anatase TiO₂(101), with 5.2 terminal F and 5.2 bridging F per nm²", "note": "1s of O in AcOH, bonded to C, and to Ti of the surface; its sort is unchecked against measurements", "r²SCAN": 539.06, "HSE06": 539.17, "PBEsol": 538.98}, {"member": "fluorinated wurtzite ZnO(10-10), with 11.9 F per nm²", "note": "1s of O in AcOH, bonded to C, and to 2 Zn of the surface; its sort is unchecked against measurements", "r²SCAN": 538.77, "HSE06": 538.85, "PBEsol": 538.68}, {"member": "fluorinated monoclinic HfO₂(-111), with 18.3 F per nm²", "note": "1s of O in AcOH, bonded to C, and to Hf of the surface; its sort is unchecked against measurements", "r²SCAN": 539.36, "HSE06": 539.4, "PBEsol": 539.32}], "agreement": {"margin": 0.1, "all methods": {"on_each_member's_sign": {"agree": 3, "disagree": 0}, "on_each_pair's_order": {"agree": 3, "disagree": 0}}, "HSE06 against r²SCAN": {"on_each_member's_sign": {"agree": 3, "disagree": 0}, "on_each_pair's_order": {"agree": 3, "disagree": 0}, "mean_difference": 0.0767, "mean_absolute_difference_as_percent_of_the_mean_size": 0.0, "mean_absolute_difference_in_changes_between_members_as_percent_of_their_mean_size": 11.9}, "PBEsol against r²SCAN": {"on_each_member's_sign": {"agree": 3, "disagree": 0}, "on_each_pair's_order": {"agree": 3, "disagree": 0}, "mean_difference": -0.07, "mean_absolute_difference_as_percent_of_the_mean_size": 0.0, "mean_absolute_difference_in_changes_between_members_as_percent_of_their_mean_size": 8.5}}}, {"quantity": "shift from free AcOH's O bonded to C, in eV", "methods_and_checks": ["Plane-wave PAW DFT in VASP 6.6.1, as the difference of total energies with and without a core hole, corrected on a surface for the hole's periodic images. Each functional takes the same structure, which r²SCAN+rVV10 in our DFT code relaxed, mostly from a learned potential's proposal. Each element's binding energies are tied to one measured line, so the functionals' agreement on their size shows little, and it's their changes between members that test them. The runs have a frozen core, and on our test molecules r²SCAN's 2p shifts of Al, Si, P and S were on average 6 to 7% larger than all-electron PySCF's, by up to 0.6 eV, and some metals' were off by as large a share or more. A small shift whose initial- and final-state parts nearly cancel can be off by a larger one. A member with unlike atoms of an element gives the sort that its note names. Unless the quantity names an element, that atom can be of another element from one member to the next, as the one that binds comes first. Outside metals each face has its own zero, its vacuum level, so a change of binding energy between faces includes that of their potentials, and spectra wouldn't show it as it stands. Members can differ in their site and coverage, and their own records have the known errors."], "members": [{"member": "fluorinated anatase TiO₂(101), with 5.2 terminal F and 5.2 bridging F per nm²", "note": "1s of O in AcOH, bonded to C, and to Ti of the surface; counted from free AcOH's O bonded to C; its sort is unchecked against measurements", "r²SCAN": 0.88, "HSE06": 0.98, "PBEsol": 0.73}, {"member": "fluorinated wurtzite ZnO(10-10), with 11.9 F per nm²", "note": "1s of O in AcOH, bonded to C, and to 2 Zn of the surface; counted from free AcOH's O bonded to C; its sort is unchecked against measurements", "r²SCAN": 0.59, "HSE06": 0.66, "PBEsol": 0.42}, {"member": "fluorinated monoclinic HfO₂(-111), with 18.3 F per nm²", "note": "1s of O in AcOH, bonded to C, and to Hf of the surface; counted from free AcOH's O bonded to C; its sort is unchecked against measurements", "r²SCAN": 1.18, "HSE06": 1.21, "PBEsol": 1.06}], "agreement": {"margin": 0.1, "all methods": {"on_each_member's_sign": {"agree": 3, "disagree": 0}, "on_each_pair's_order": {"agree": 3, "disagree": 0}}, "HSE06 against r²SCAN": {"on_each_member's_sign": {"agree": 3, "disagree": 0}, "on_each_pair's_order": {"agree": 3, "disagree": 0}, "mean_difference": 0.0667, "mean_absolute_difference_as_percent_of_the_mean_size": 7.5, "mean_absolute_difference_in_changes_between_members_as_percent_of_their_mean_size": 11.9}, "PBEsol against r²SCAN": {"on_each_member's_sign": {"agree": 3, "disagree": 0}, "on_each_pair's_order": {"agree": 3, "disagree": 0}, "mean_difference": -0.147, "mean_absolute_difference_as_percent_of_the_mean_size": 16.6, "mean_absolute_difference_in_changes_between_members_as_percent_of_their_mean_size": 8.5}}}, {"quantity": "C 1s binding energy from the clean face's vacuum level, in eV", "methods_and_checks": ["Plane-wave PAW DFT in VASP 6.6.1, as the difference of total energies with and without a core hole, corrected on a surface for the hole's periodic images. Each functional takes the same structure, which r²SCAN+rVV10 in our DFT code relaxed, mostly from a learned potential's proposal. Each element's binding energies are tied to one measured line, so the functionals' agreement on their size shows little, and it's their changes between members that test them. The runs have a frozen core, and on our test molecules r²SCAN's 2p shifts of Al, Si, P and S were on average 6 to 7% larger than all-electron PySCF's, by up to 0.6 eV, and some metals' were off by as large a share or more. A small shift whose initial- and final-state parts nearly cancel can be off by a larger one. A member with unlike atoms of an element gives the sort that its note names. Unless the quantity names an element, that atom can be of another element from one member to the next, as the one that binds comes first. Outside metals each face has its own zero, its vacuum level, so a change of binding energy between faces includes that of their potentials, and spectra wouldn't show it as it stands. Members can differ in their site and coverage, and their own records have the known errors."], "members": [{"member": "fluorinated anatase TiO₂(101), with 5.2 terminal F and 5.2 bridging F per nm²", "note": "1s of C in AcOH, bonded to 2 O and C; its own record has a doubt; its sort is unchecked against measurements. Its energy was slow to settle, probably as electrons drifted into a level that the hole pulls down, so every functional's value may include some or all of that transfer.", "HSE06": 296.34, "PBEsol": 295.67}, {"member": "fluorinated wurtzite ZnO(10-10), with 11.9 F per nm²", "note": "1s of C in AcOH, bonded to 2 O and C; its own record has a doubt; its sort is unchecked against measurements. Its energy was slow to settle, probably as electrons drifted into a level that the hole pulls down, so every functional's value may include some or all of that transfer.", "HSE06": 295.94, "PBEsol": 295.2}, {"member": "fluorinated monoclinic HfO₂(-111), with 18.3 F per nm²", "note": "1s of C in AcOH, bonded to 2 O and C; its own record has a doubt; its sort is unchecked against measurements. Its energy was slow to settle, probably as electrons drifted into a level that the hole pulls down, so every functional's value may include some or all of that transfer.", "HSE06": 296.69, "PBEsol": 296.12}]}, {"quantity": "shift from free AcOH's C bonded to 2 O and C, in eV", "methods_and_checks": ["Plane-wave PAW DFT in VASP 6.6.1, as the difference of total energies with and without a core hole, corrected on a surface for the hole's periodic images. Each functional takes the same structure, which r²SCAN+rVV10 in our DFT code relaxed, mostly from a learned potential's proposal. Each element's binding energies are tied to one measured line, so the functionals' agreement on their size shows little, and it's their changes between members that test them. The runs have a frozen core, and on our test molecules r²SCAN's 2p shifts of Al, Si, P and S were on average 6 to 7% larger than all-electron PySCF's, by up to 0.6 eV, and some metals' were off by as large a share or more. A small shift whose initial- and final-state parts nearly cancel can be off by a larger one. A member with unlike atoms of an element gives the sort that its note names. Unless the quantity names an element, that atom can be of another element from one member to the next, as the one that binds comes first. Outside metals each face has its own zero, its vacuum level, so a change of binding energy between faces includes that of their potentials, and spectra wouldn't show it as it stands. Members can differ in their site and coverage, and their own records have the known errors."], "members": [{"member": "fluorinated anatase TiO₂(101), with 5.2 terminal F and 5.2 bridging F per nm²", "note": "1s of C in AcOH, bonded to 2 O and C; counted from free AcOH's C bonded to 2 O and C; its own record has a doubt; its sort is unchecked against measurements. Its energy was slow to settle, probably as electrons drifted into a level that the hole pulls down, so every functional's value may include some or all of that transfer.", "HSE06": 0.87, "PBEsol": 0.51}, {"member": "fluorinated wurtzite ZnO(10-10), with 11.9 F per nm²", "note": "1s of C in AcOH, bonded to 2 O and C; counted from free AcOH's C bonded to 2 O and C; its own record has a doubt; its sort is unchecked against measurements. Its energy was slow to settle, probably as electrons drifted into a level that the hole pulls down, so every functional's value may include some or all of that transfer.", "HSE06": 0.46, "PBEsol": 0.03}, {"member": "fluorinated monoclinic HfO₂(-111), with 18.3 F per nm²", "note": "1s of C in AcOH, bonded to 2 O and C; counted from free AcOH's C bonded to 2 O and C; its own record has a doubt; its sort is unchecked against measurements. Its energy was slow to settle, probably as electrons drifted into a level that the hole pulls down, so every functional's value may include some or all of that transfer.", "HSE06": 1.21, "PBEsol": 0.96}]}, {"quantity": "shift from free AcOH's O bonded to H and C, in eV", "methods_and_checks": ["Plane-wave PAW DFT in VASP 6.6.1, as the difference of total energies with and without a core hole, corrected on a surface for the hole's periodic images. Each functional takes the same structure, which r²SCAN+rVV10 in our DFT code relaxed, mostly from a learned potential's proposal. Each element's binding energies are tied to one measured line, so the functionals' agreement on their size shows little, and it's their changes between members that test them. The runs have a frozen core, and on our test molecules r²SCAN's 2p shifts of Al, Si, P and S were on average 6 to 7% larger than all-electron PySCF's, by up to 0.6 eV, and some metals' were off by as large a share or more. A small shift whose initial- and final-state parts nearly cancel can be off by a larger one. A member with unlike atoms of an element gives the sort that its note names. Unless the quantity names an element, that atom can be of another element from one member to the next, as the one that binds comes first. Outside metals each face has its own zero, its vacuum level, so a change of binding energy between faces includes that of their potentials, and spectra wouldn't show it as it stands. Members can differ in their site and coverage, and their own records have the known errors."], "members": [{"member": "fluorinated anatase TiO₂(101), with 5.2 terminal F and 5.2 bridging F per nm²", "note": "1s of O in AcOH, bonded to H and C; counted from free AcOH's O bonded to H and C; its sort is unchecked against measurements", "r²SCAN": 0.48, "HSE06": 0.59, "PBEsol": 0.32}, {"member": "fluorinated wurtzite ZnO(10-10), with 11.9 F per nm²", "note": "1s of O in AcOH, bonded to H and C; counted from free AcOH's O bonded to H and C; its sort is unchecked against measurements", "r²SCAN": -0.75, "HSE06": -0.66, "PBEsol": -0.9}, {"member": "fluorinated monoclinic HfO₂(-111), with 18.3 F per nm²", "note": "1s of O in AcOH, bonded to H and C; counted from free AcOH's O bonded to H and C; its sort is unchecked against measurements", "r²SCAN": 0.53, "HSE06": 0.58, "PBEsol": 0.41}], "agreement": {"margin": 0.1, "all methods": {"on_each_member's_sign": {"agree": 3, "disagree": 0}, "on_each_pair's_order": {"agree": 2, "disagree": 0, "too_close_to_tell": 1}}, "HSE06 against r²SCAN": {"on_each_member's_sign": {"agree": 3, "disagree": 0}, "on_each_pair's_order": {"agree": 2, "disagree": 0, "too_close_to_tell": 1}, "mean_difference": 0.0833, "mean_absolute_difference_as_percent_of_the_mean_size": 14.2, "mean_absolute_difference_in_changes_between_members_as_percent_of_their_mean_size": 4.7}, "PBEsol against r²SCAN": {"on_each_member's_sign": {"agree": 3, "disagree": 0}, "on_each_pair's_order": {"agree": 2, "disagree": 0, "too_close_to_tell": 1}, "mean_difference": -0.143, "mean_absolute_difference_as_percent_of_the_mean_size": 24.4, "mean_absolute_difference_in_changes_between_members_as_percent_of_their_mean_size": 3.1}}}, {"quantity": "shift from free AcOH's C bonded to 3 H and C, in eV", "methods_and_checks": ["Plane-wave PAW DFT in VASP 6.6.1, as the difference of total energies with and without a core hole, corrected on a surface for the hole's periodic images. Each functional takes the same structure, which r²SCAN+rVV10 in our DFT code relaxed, mostly from a learned potential's proposal. Each element's binding energies are tied to one measured line, so the functionals' agreement on their size shows little, and it's their changes between members that test them. The runs have a frozen core, and on our test molecules r²SCAN's 2p shifts of Al, Si, P and S were on average 6 to 7% larger than all-electron PySCF's, by up to 0.6 eV, and some metals' were off by as large a share or more. A small shift whose initial- and final-state parts nearly cancel can be off by a larger one. A member with unlike atoms of an element gives the sort that its note names. Unless the quantity names an element, that atom can be of another element from one member to the next, as the one that binds comes first. Outside metals each face has its own zero, its vacuum level, so a change of binding energy between faces includes that of their potentials, and spectra wouldn't show it as it stands. Members can differ in their site and coverage, and their own records have the known errors."], "members": [{"member": "fluorinated anatase TiO₂(101), with 5.2 terminal F and 5.2 bridging F per nm²", "note": "1s of C in AcOH, bonded to 3 H and C; counted from free AcOH's C bonded to 3 H and C; its sort is unchecked against measurements", "r²SCAN": 0.15, "HSE06": 0.23, "PBEsol": 0.03}, {"member": "fluorinated wurtzite ZnO(10-10), with 11.9 F per nm²", "note": "1s of C in AcOH, bonded to 3 H and C; counted from free AcOH's C bonded to 3 H and C; its sort is unchecked against measurements", "r²SCAN": -0.08, "HSE06": 0.02, "PBEsol": -0.22}, {"member": "fluorinated monoclinic HfO₂(-111), with 18.3 F per nm²", "note": "1s of C in AcOH, bonded to 3 H and C; counted from free AcOH's C bonded to 3 H and C; its sort is unchecked against measurements", "r²SCAN": 0.34, "HSE06": 0.37, "PBEsol": 0.26}], "agreement": {"margin": 0.1, "all methods": {"on_each_member's_sign": {"agree": 1, "disagree": 0, "too_close_to_tell": 2}, "on_each_pair's_order": {"agree": 3, "disagree": 0}}, "HSE06 against r²SCAN": {"on_each_member's_sign": {"agree": 2, "disagree": 0, "too_close_to_tell": 1}, "on_each_pair's_order": {"agree": 3, "disagree": 0}, "mean_difference": 0.07, "mean_absolute_difference_as_percent_of_the_mean_size": 36.8, "mean_absolute_difference_in_changes_between_members_as_percent_of_their_mean_size": 16.7}, "PBEsol against r²SCAN": {"on_each_member's_sign": {"agree": 1, "disagree": 0, "too_close_to_tell": 2}, "on_each_pair's_order": {"agree": 3, "disagree": 0}, "mean_difference": -0.113, "mean_absolute_difference_as_percent_of_the_mean_size": 59.6, "mean_absolute_difference_in_changes_between_members_as_percent_of_their_mean_size": 14.3}}}, {"quantity": "shift from the substrate's own line, of a surface atom that the species has changed, in eV", "methods_and_checks": ["Plane-wave PAW DFT in VASP 6.6.1, as the difference of total energies with and without a core hole, corrected on a surface for the hole's periodic images. Each functional takes the same structure, which r²SCAN+rVV10 in our DFT code relaxed, mostly from a learned potential's proposal. Each element's binding energies are tied to one measured line, so the functionals' agreement on their size shows little, and it's their changes between members that test them. The runs have a frozen core, and on our test molecules r²SCAN's 2p shifts of Al, Si, P and S were on average 6 to 7% larger than all-electron PySCF's, by up to 0.6 eV, and some metals' were off by as large a share or more. A small shift whose initial- and final-state parts nearly cancel can be off by a larger one. A member with unlike atoms of an element gives the sort that its note names. Unless the quantity names an element, that atom can be of another element from one member to the next, as the one that binds comes first. Outside metals each face has its own zero, its vacuum level, so a change of binding energy between faces includes that of their potentials, and spectra wouldn't show it as it stands. Members can differ in their site and coverage, and their own records have the known errors."], "members": [{"member": "fluorinated anatase TiO₂(101), with 5.2 terminal F and 5.2 bridging F per nm²", "note": "2p3/2 of surface Ti bonded to 2 F and 4 O, and to O of the species; its own record has a doubt; its sort is unchecked against measurements", "r²SCAN": 0.77, "HSE06": 0.79, "PBEsol": 0.76}, {"member": "fluorinated wurtzite ZnO(10-10), with 11.9 F per nm²", "note": "2p3/2 of surface Zn bonded to 3 F and O, and to O of the species; its sort is unchecked against measurements", "r²SCAN": 0.49, "HSE06": 0.49, "PBEsol": 0.41}, {"member": "fluorinated monoclinic HfO₂(-111), with 18.3 F per nm²", "note": "4f7/2 of surface Hf bonded to 3 O and 4 F, and to O of the species; its sort is unchecked against measurements", "r²SCAN": 1.05, "HSE06": 1.09, "PBEsol": 0.99}], "agreement": {"margin": 0.1, "all methods": {"on_each_member's_sign": {"agree": 3, "disagree": 0}, "on_each_pair's_order": {"agree": 3, "disagree": 0}}, "HSE06 against r²SCAN": {"on_each_member's_sign": {"agree": 3, "disagree": 0}, "on_each_pair's_order": {"agree": 3, "disagree": 0}, "mean_difference": 0.02, "mean_absolute_difference_as_percent_of_the_mean_size": 2.6, "mean_absolute_difference_in_changes_between_members_as_percent_of_their_mean_size": 7.1}, "PBEsol against r²SCAN": {"on_each_member's_sign": {"agree": 3, "disagree": 0}, "on_each_pair's_order": {"agree": 3, "disagree": 0}, "mean_difference": -0.05, "mean_absolute_difference_as_percent_of_the_mean_size": 6.5, "mean_absolute_difference_in_changes_between_members_as_percent_of_their_mean_size": 12.5}}}]}